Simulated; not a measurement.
{"formula": "CsNaPtAs2", "space_group": "Cmcm", "property": "spin–orbit splittings at the band edges", "method": {"name": "r²SCAN with spin–orbit coupling", "program": "dft", "known_error": "In our tests on 11 semiconductors with no atom heavier than tellurium, r²SCAN's split-off energies were typically 5% under the measured ones (in Carrier and Wei, arXiv:cond-mat/0403409), while its gaps are usually too narrow, and its spin splittings have had only one test against measurement (Sakano et al., arXiv:1205.3005)."}, "notes": ["The bands, and so the gap, were made self-consistent with spin–orbit coupling, with no atom moved.", "The crystal has an inversion, which with time reversal keeps every level twofold, so no band's spins are split.", "Coordinates of k are in the reciprocal axes of the conventional cell."], "caution": "The crystal's structure or ground state is in some doubt; see the notes after the results.", "values": {"r²SCAN_gap_without_the_coupling_eV": 0.45, "r²SCAN_gap_with_the_coupling_eV": 0.48, "valence_top_at": "zone-boundary point k = (0, 1, 0)", "conduction_bottom_at": "zone-boundary point k = (0.5, 0.5, 0)", "valence_spin_splitting_meV": 0, "valence_spin_splitting_coefficient_α_eV_Å": 0, "conduction_spin_splitting_meV": 0, "conduction_spin_splitting_coefficient_α_eV_Å": 0}, "structure": {"cell": {"a": 6.822, "b": 12.778, "c": 6.104}, "sites": [["Cs", "4c", 0, 0.4012, 0.25], ["Na", "4c", 0, 0.8003, 0.25], ["Pt", "4a", 0, 0, 0], ["As", "8g", 0.177, 0.1237, 0.25]], "relaxed_in": "r²SCAN+rVV10", "starting_structure": "a calculated one, made by putting other elements into a structure from the Materials Project or the Crystallography Open Database and relaxing it with the learned potential PET-OMat"}, "ground_state": {"method": "r²SCAN+rVV10", "program": "dft", "energy_above_hull_meV_per_atom": 38, "magnetic_order": "none"}, "notes_on_the_results": {"notes": ["Without the coupling, neither edge is a threefold level that lies clear of the other bands, so no split-off energy is given.", "The remaining notes are on the crystal's structure and ground state.", "In r²SCAN+rVV10, a gap as narrow as this crystal's is often half the real one, or less."]}, "run_times": {"this_property": ["r²SCAN single point, 2 runs (10 atoms): 10 s (36 k-points) and 21 s (144 k-points) on 4 vCPUs (Intel Xeon).", "r²SCAN single point with band energies (10 atoms, 96 k-points, bands at 96 k-points): 16 s on 16 vCPUs (Intel Xeon).", "r²SCAN single point with band energies, 2 runs (10 atoms, 96 k-points): 18 s (bands at 10 k-points) and 25 s (bands at 40 k-points) on 4 vCPUs (Intel Xeon).", "r²SCAN+SOC single point with band energies (10 atoms, 72 k-points, with a search for the band edges over many further k-points): 14 s on 16 vCPUs (Intel Xeon).", "Together these used 13 vCPU-minutes."]}}